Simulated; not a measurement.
{"formula": "Bi3ScO7", "space_group": "C222_1", "property": "orbital make-up of the electronic states", "method": {"name": "r²SCAN, with Löwdin's projections of the states", "program": "our DFT code", "known_error": "In our tests on 61 crystals, our DFT code and VASP agreed within 0.05 eV on a centre and 1 point on a share nine times in ten, but another choice of orbitals often changes a share by 10 to 60% of itself, and typically moves a centre by 0.1 eV, or by 0.3 for an early metal's d and 0.7 for a metal's p."}, "notes": ["Our DFT code projects the states on free atoms' orbitals, made orthogonal by Löwdin's method, and our own script averages over energy, so counts and shares are approximate.", "A shell's centre is the mean energy of the middle 80% of its filled states, over all its element's atoms, and its marks are the means around their 10% and 90% points. Its count includes its share of the bonds, so a formally empty shell has one too.", "What a shell has below the lowest energy that is counted, as in the 2s bands of N, O and F, is left out, so its count can be short.", "Energies are from the Fermi level, and states are counted down to −12 eV, or −17 for Bi 6s. A shell may have gaps between its marks, so its centre is a mean and needn't be a level. Weight in a distant band can pull a mark far out, and the centre too.", "Densities of states are of both spins, and are converged to about 5%, except beside narrow peaks and in dips. Those at the Fermi level are averaged over about 0.1 eV, so beside a steep edge they take in its tail.", "The rest of the states lies in shells that aren't named, such as most elements' outer s, or in no orbital, as between the atoms. Most metals' empty p shells aren't projected on, so their neighbours' counts and shares take in part of that weight.", "The d shell of Sc is wide enough to take in part of the neighbours' states, so its weight in the filled states and at the Fermi level can be too high.", "These states are calculated without spin–orbit coupling, which would split Bi 6p."], "caution": "The crystal's structure or ground state is in some doubt; see the notes after the results.", "structure": {"cell": {"a": 7.759, "b": 10.566, "c": 7.603}, "sites": [["Bi", "4a", 0.0443, 0, 0], ["Bi", "8c", 0.231, 0.2663, 0.7655], ["Sc", "4a", 0.5089, 0, 0], ["O", "4b", 0, 0.148, 0.25], ["O", "4b", 0, 0.5857, 0.25], ["O", "4b", 0, 0.8496, 0.25], ["O", "8c", 0.1937, 0.3584, 0.0417], ["O", "8c", 0.2146, 0.386, 0.445]], "relaxed_in": "r²SCAN", "starting_structure": "a calculated one from the Alexandria database"}, "values": {"filled_shells": {"Bi 6s": {"electrons_per_atom": 1.6, "centre_eV": -9.04, "lower_mark_eV": -10.7, "upper_mark_eV": -1.3}, "Bi 6p": {"electrons_per_atom": 1.2, "centre_eV": -4.57, "lower_mark_eV": -5.8, "upper_mark_eV": -2.6}, "Sc 3d": {"electrons_per_atom": 1.1, "centre_eV": -3.28, "lower_mark_eV": -5.4, "upper_mark_eV": -1.4}, "O 2p": {"electrons_per_atom": 5.0, "centre_eV": -3.09, "lower_mark_eV": -5.9, "upper_mark_eV": -1.4}}, "states_at_the_fermi_level_per_eV_per_atom": 0.066, "mean_states_per_eV_per_atom_in_ranges_from_the_fermi_level": {"−1.5 to 0 eV": 0.29, "−0.3 to 0 eV": 0.19, "0 to 0.3 eV": 0.25, "0 to 1.5 eV": 0.12}, "shares_at_the_fermi_level_percent": {"O 2p": 63, "Bi 6s": 23, "Bi 6p": 6, "Sc 3d": 4, "the rest": 4}, "states_at_the_fermi_level_per_eV_per_atom_of_its_element": {"Bi 6s": 0.056, "Bi 6p": 0.014, "Sc 3d": 0.031, "O 2p": 0.065}}, "ground_state": {"method": "r²SCAN", "program": "our DFT code", "energy_above_hull_meV_per_atom": 91, "magnetic_order": "none"}, "notes_on_the_results": {"notes": ["Within 1.5 eV of the Fermi level the density of states, per eV and atom and averaged over about 0.1 eV, is highest (0.94) at −1.45 eV. Within 1.5 eV of the Fermi level it is lowest (0.000) at the upper end of that range.", "The remaining notes are on the crystal's structure and ground state.", "The ground state's bands, in r²SCAN, touch or overlap only slightly, and that functional can close a real gap."]}, "run_times": {"this_property": ["Our DFT code, r²SCAN single point with density of states (22 atoms, 180 k-points, 1,089-point k-mesh for the density of states): 98 s on 16 vCPUs (AMD EPYC)."]}}